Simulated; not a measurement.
{"formula": "BaMn2(P2O7)2", "space_group": "P-1", "property": "Bader charges", "method": {"name": "r²SCAN+U (U = 1.7 eV on Mn), with Bader's analysis of the density", "program": "our DFT code", "known_error": "In our tests on over 100 crystals, our DFT code's and VASP's mean charges of an element differed by 0.01 e in the median, and by about 0.3 e at most, in perchlorates, where our DFT code's match a calculation with all the electrons."}, "notes": ["Sites are numbered by element in the order of the structure's list, and are given only where an element's atoms differ by 0.05 e or more.", "A Bader charge is not an oxidation state: in a salt it's usually smaller, and in an alloy it also counts how the atoms share the space.", "Our own script averages the atoms' charges, and gives any maximum of the density on a bond between two like atoms of a non-metal or metalloid to those atoms.", "The remaining notes are on the crystal's structure and ground state.", "In our tests on oxides, the gap in r²SCAN with a U missed measured ones by 0.5 eV on average, and was about as often too wide as too narrow.", "r²SCAN+U can choose the wrong magnetic order, or give one to a crystal that really has none."], "values": {"mean_charges_e": {"Ba": 1.72, "Mn": 1.97, "P": 3.87, "O": -1.51}, "charges_of_unlike_sites_e": {"O1": -1.47, "O2": -1.56, "O3": -1.6, "O4": -1.48, "O5": -1.47, "O6": -1.48, "O7": -1.53}, "mean_basin_volumes_Å3": {"Ba": 25.0, "Mn": 7.8, "P": 2.8, "O": 15.4}}, "structure": {"cell": {"a": 6.038, "b": 6.101, "c": 8.196, "alpha": 96.87, "beta": 100.2, "gamma": 105.08}, "sites": [["Ba", "1a", 0, 0, 0], ["Mn", "2i", 0.3798, 0.6918, 0.2324], ["P", "2i", 0.1764, 0.4697, 0.8028], ["P", "2i", 0.4797, 0.2448, 0.3356], ["O", "2i", 0.0726, 0.6872, 0.269], ["O", "2i", 0.2028, 0.647, 0.9546], ["O", "2i", 0.2558, 0.6036, 0.6566], ["O", "2i", 0.3164, 0.3664, 0.2372], ["O", "2i", 0.3288, 0.3059, 0.836], ["O", "2i", 0.4339, 0.0157, 0.2172], ["O", "2i", 0.4532, 0.2299, 0.5105]], "relaxed_in": "r²SCAN+U (U = 1.7 eV on Mn)", "starting_structure": "a guess, made by putting other elements into another crystal's structure, and relaxing or resizing it with learned potentials"}, "ground_state": {"method": "r²SCAN+U", "program": "our DFT code", "energy_above_hull_meV_per_atom": 0, "magnetic_order": "antiferromagnetic"}, "notes_on_the_results": {"notes": ["The basins leave out 5% of the cell, where the density is under 0.001 electrons per bohr³."]}, "run_times": {"this_property": ["Our DFT code, r²SCAN+U single point with Bader charges (21 atoms, 144 k-points, spin-polarised): 2.2 min on 16 vCPUs (AMD EPYC)."]}}